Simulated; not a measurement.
{"formula": "Ba3In3Ga", "space_group": "C2/m", "property": "electric field gradients and quadrupole couplings", "method": {"name": "r²SCAN", "program": "dft", "known_error": "In our tests on 74 crystals, 83 quadrupole couplings of various elements lay typically 10% from the measured ones, and within 25% four times in five, though small ones can be far off."}, "notes": ["The gradients are for atoms at rest. Vzz is the tensor's principal value of largest size. A coupling is the size of eQVzz/h, for the isotope's tabulated quadrupole moment Q (Stone, IAEA, INDC(NDS)-0833, 2021). A site's number counts its element's sites in the structure's order.", "Spin–orbit coupling is left out, which can move the gradients at and beside In. In our tests it moved some heavy elements' by next to nothing, and Bi's in Bi₂Se₃ by over half."], "caution": "Some of these results are doubtful; see the notes after them.", "structure": {"cell": {"a": 13.333, "b": 4.676, "c": 17.262, "beta": 108.93}, "sites": [["Ba", "4i", 0.0182, 0, 0.3942], ["Ba", "4i", 0.1115, 0, 0.9203], ["Ba", "4i", 0.2421, 0, 0.2394], ["In", "4i", 0.3188, 0, 0.4596], ["In", "4i", 0.3992, 0, 0.9211], ["In", "4i", 0.4675, 0, 0.7629], ["Ga", "4i", 0.2866, 0, 0.6157]], "relaxed_in": "r²SCAN", "starting_structure": "a calculated one from the Alexandria database"}, "values": {"sites": {"Ba1": {"Vzz_1e21_V_per_m2": 6.39, "asymmetry": 0.41, "isotope": "137Ba", "quadrupole_coupling_size_MHz": 36.5, "highest_NQR_line_MHz": 18.7}, "Ba2": {"Vzz_1e21_V_per_m2": 4.24, "asymmetry": 0.42, "isotope": "137Ba", "quadrupole_coupling_size_MHz": 24.2, "highest_NQR_line_MHz": 12.4}, "Ba3": {"Vzz_1e21_V_per_m2": -3.47, "asymmetry": 0.75, "isotope": "137Ba", "quadrupole_coupling_size_MHz": 19.8, "highest_NQR_line_MHz": 10.8}, "In1": {"Vzz_1e21_V_per_m2": -8.17, "asymmetry": 0.84, "isotope": "115In", "quadrupole_coupling_size_MHz": 153, "highest_NQR_line_MHz": 23.9}, "In2": {"Vzz_1e21_V_per_m2": 9.83, "asymmetry": 0.5, "isotope": "115In", "quadrupole_coupling_size_MHz": 184, "highest_NQR_line_MHz": 30.0}, "In3": {"Vzz_1e21_V_per_m2": 6.52, "asymmetry": 0.72, "isotope": "115In", "quadrupole_coupling_size_MHz": 122, "highest_NQR_line_MHz": 19.4}, "Ga": {"Vzz_1e21_V_per_m2": 2.87, "asymmetry": 0.72, "Vzz_axis": "at 66° to its shortest bond (to In)", "isotope": "69Ga", "quadrupole_coupling_size_MHz": 11.8, "highest_NQR_line_MHz": 6.41}}}, "ground_state": {"method": "r²SCAN", "program": "dft", "energy_above_hull_meV_per_atom": 35, "magnetic_order": "none"}, "notes_on_the_results": {"notes": ["By Löwdin's projections, Ga's p orbital along the axis of Vzz holds 0.73 electrons, and the two across it 0.76 each on average. These counts move charge from anions to cations, so they compare only between sites with like neighbours, and to about 0.03 electron. In our tests an imbalance of under 0.2 electron followed the gradient poorly.", "At Ba1, Ba2, Ba3, In1, In2 and In3, a coarser mesh of k-points may change the gradient by up to a quarter, or by 0.04 × 10²¹ V/m² where it is small.", "Where the asymmetry is near 1, Vzz's sign and axis say little."]}, "run_times": {"this_property": ["r²SCAN single point with electric field gradients, 2 runs (14 atoms): 19 s (225 k-points) and 29 s (432 k-points) on 16 vCPUs (AMD EPYC).", "r²SCAN single point (14 atoms, 225 k-points): 15 s on 16 vCPUs (AMD EPYC).", "Together these used 17 vCPU-minutes."]}}